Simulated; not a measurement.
{"formula": "C12H18BBrN3P", "space_group": "P-1", "property": "Bader charges", "method": {"name": "r²SCAN+rVV10, with Bader's analysis of the density", "program": "our DFT code", "known_error": "In our tests on over 100 crystals, our DFT code's and VASP's mean charges of an element differed by 0.01 e in the median, and by about 0.3 e at most, in perchlorates, where our DFT code's match a calculation with all the electrons."}, "notes": ["Sites are numbered by element in the order of the structure's list, and are given only where an element's atoms differ by 0.05 e or more.", "A Bader charge is not an oxidation state: in a salt it's usually smaller, and in an alloy it also counts how the atoms share the space.", "Our own script averages the atoms' charges, and gives any maximum of the density on a bond between two like atoms of a non-metal or metalloid to those atoms.", "The remaining notes are on the crystal's structure and ground state.", "In a crystal of molecules, the gap in r²SCAN+rVV10 was typically 35 to 45% narrower than by G₀W₀ in our tests."], "structure": {"cell": {"a": 7.418, "b": 10.036, "c": 11.218, "alpha": 106.42, "beta": 104.25, "gamma": 105.87}, "sites": [["C", "2i", 0.0782, 0.3701, 0.184], ["C", "2i", 0.0959, 0.906, 0.8885], ["C", "2i", 0.1104, 0.0263, 0.848], ["C", "2i", 0.1563, 0.7304, 0.5458], ["C", "2i", 0.2246, 0.4727, 0.3015], ["C", "2i", 0.2231, 0.9243, 0.0108], ["C", "2i", 0.2574, 0.1652, 0.9292], ["C", "2i", 0.292, 0.1197, 0.5969], ["C", "2i", 0.3552, 0.7426, 0.526], ["C", "2i", 0.3702, 0.0631, 0.092], ["C", "2i", 0.3877, 0.1814, 0.0493], ["C", "2i", 0.414, 0.2865, 0.6472], ["H", "2i", -0.0031, 0.3831, 0.097], ["H", "2i", 0.0067, 0.012, 0.7546], ["H", "2i", 0.0056, 0.7011, 0.2493], ["H", "2i", 0.0494, 0.6151, 0.4997], ["H", "2i", 0.0874, 0.7976, 0.5038], ["H", "2i", 0.179, 0.7687, 0.6514], ["H", "2i", 0.1435, 0.1033, 0.6034], ["H", "2i", 0.1641, 0.669, 0.1283], ["H", "2i", 0.2097, 0.8329, 0.0453], ["H", "2i", 0.2524, 0.8709, 0.2749], ["H", "2i", 0.2683, 0.2594, 0.8987], ["H", "2i", 0.272, 0.0621, 0.4934], ["H", "2i", 0.3623, 0.0664, 0.6567], ["H", "2i", 0.3438, 0.3405, 0.5879], ["H", "2i", 0.4286, 0.681, 0.5737], ["H", "2i", 0.4287, 0.3418, 0.7501], ["H", "2i", 0.4587, 0.8592, 0.5684], ["H", "2i", 0.4706, 0.0775, 0.1869], ["B", "2i", 0.1696, 0.7366, 0.2388], ["P", "2i", 0.3313, 0.6721, 0.3528], ["N", "2i", 0.0494, 0.2368, 0.1971], ["N", "2i", 0.1732, 0.2556, 0.3172], ["N", "2i", 0.2776, 0.3971, 0.3796], ["Br", "2i", 0.4024, 0.6313, 0.8443]], "relaxed_in": "r²SCAN+rVV10", "starting_structure": "a measured one from the Crystallography Open Database"}, "values": {"mean_charges_e": {"C": -0.06, "H": -0.05, "B": 1.72, "P": 1.69, "N": -0.54, "Br": -0.09}, "charges_of_unlike_sites_e": {"C1": 0.41, "C2": 0.33, "C3": 0.01, "C4": 0.0, "C5": -0.15, "C6": 0.0, "C7": 0.02, "C8": -0.01, "C9": -0.65, "C10": 0.03, "C11": -0.12, "C12": -0.63, "H1": 0.15, "H2": 0.11, "H3": -0.61, "H4": 0.01, "H5": 0.02, "H6": 0.01, "H7": 0.02, "H8": -0.61, "H9": 0.11, "H10": -0.61, "H11": 0.09, "H12": 0.02, "H13": 0.01, "H14": 0.08, "H15": 0.09, "H16": 0.04, "H17": 0.03, "H18": 0.08, "N1": -0.93, "N2": -0.09, "N3": -0.59}, "mean_basin_volumes_Å3": {"C": 10.5, "H": 7.6, "B": 4.1, "P": 10.5, "N": 12.5, "Br": 37.0}}, "ground_state": {"method": "r²SCAN+rVV10", "program": "our DFT code", "energy_above_hull_meV_per_atom": 291, "magnetic_order": "none"}, "notes_on_the_results": {"notes": ["The basins leave out 3% of the cell, where the density is under 0.001 electrons per bohr³.", "The remaining notes are on the crystal's structure and ground state.", "Its volume ends 8% smaller than in the measured structure from which it began. The calculation leaves out thermal and zero-point expansion."]}, "run_times": {"this_property": ["Our DFT code, r²SCAN+rVV10 single point with Bader charges (72 atoms, 60 k-points): 51 s on 16 vCPUs (AMD EPYC)."]}}